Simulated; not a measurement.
{"step": "CpH* → (Cp)* + H*", "abbreviations": {"CpH": "cyclopentadiene, C5H6", "Cp": "cyclopentadienyl, C5H5"}, "face": "CoSi(100)", "about": "Part of a network of reactions for the thermal atomic layer deposition of CoSi on itself. The slab was cut from the crystal at rev-vdW-DF2's lattice (a = 4.419 Å), and is 7.5 Å thick, with its lowest 50% of atoms held and Co and Si outermost. In rev-vdW-DF2 it had the lowest surface energy, by only 1 to 3%, of 29 endings of 6 low-index faces that aren't polar, each in its smallest cell, at chemical potentials midway between those of the film's equilibria with its two neighbouring solids. In rev-vdW-DF2's tests of this slab with Cl, CO and an adatom, a finer k-mesh than the energies' moved an energy of adsorption by up to 0.008 eV (0.5%), a wider cell (where the site was the same) by 0.005 eV (0.3%), and more held layers by 0.01 eV (0.7%), where the percentages are of those energies' mean size. The clean slab has no moment in rev-vdW-DF2, but r²SCAN+rVV10 has a magnetic state that is 20 meV an atom lower, which isn't used.", "method": "Plane-wave PAW DFT in our DFT code. rev-vdW-DF2 made the structures and vibrations, from starts that learned potentials proposed, and r²SCAN+rVV10, optB88-vdW and RPBE are single points on those structures. optB88-vdW is close kin to rev-vdW-DF2, so their agreement shows little, and RPBE has no dispersion, so it binds large fragments too weakly. A star marks what is adsorbed. Each fragment is alone in its cell on a clean face, where a film that grows is crowded and rough. Energies are electronic, with no zero-point energy unless they say so. The slab is Co48Si48, with its lowest 48 atoms held, in a cell of 1.17 nm² by 25 Å, with a dipole correction. Its k-mesh is 2×2 shifted for structures and 3×3 for energies, which are extrapolated from a Gaussian smearing of 0.2 eV. Each energy had a search for lower electronic states. rev-vdW-DF2's also tested for a magnet, and the other methods have spin only where it found one. Wavenumbers are with the slab held still, so by the reduced mass the stretch of a bond to one of its atoms is too low, by up to about half where that atom is much the lighter. Reactants and products are each at their lowest found, and apart, from runs that aren't among those timed here. Free molecules and solids were relaxed in rev-vdW-DF2 too, in cells and meshes of their own, and each method has one cutoff for them and the slab. Atoms count as bonded within 1.22 times the sum of their covalent radii plus 0.1 Å, and hollows of different stacking aren't told apart.", "search": "The learned potential PET-MAD began 18 scans and 40 guesses with the bonds half made, and refined the lowest, which it also tried at 24 other places. Another learned potential climbed from 32 copies of the lowest tops. DFT tried 4 of the lowest paths, and a lower one may exist. Moves between sites and conformers are taken to be faster than the step. One calculator jumped between all these structures, which is the likely cause of any warning on its trajectory's energy.", "known_errors": ["Against 15 barriers of small molecules on Ru, Rh, Ir and NiAl, derived from measurements (three are those of functionals that match molecular beams, one of them RPBE), the mean absolute error was 0.41 eV (46% of the mean size) in rev-vdW-DF2, 0.50 (55%) in r²SCAN+rVV10, 0.35 (39%) in optB88-vdW and 0.16 (18%) in RPBE. On average rev-vdW-DF2 put the 7 from the gas 0.56 eV (77%) too low, the 5 splittings on the surface 0.29 eV (31%) too low and the 3 recombinations 0.28 eV (22%) too high. In rev-vdW-DF2, 29 differences between them of over 0.2 eV (0.87 on average) were 58% off, and 86% had the right sign. So rev-vdW-DF2 missed our pass mark (0.2 eV and 25%, with differences under 50% off and 85% right in sign). RPBE met it. Trends between faces are barely tested. No measured case had a halogen, a precursor or a large ligand, or was on Mo or a silicide.", "A random 162 steps were searched again on PET-MAD alone, about three times as hard and from another seed. In rev-vdW-DF2 its top was over 0.1 eV lower (about 14% of a typical barrier) in 24, and that much higher in 11. Only 10 of the lower ones were converged saddles that lead to the products, and those were at most 0.5 eV lower.", "As a test of the program alone, VASP made r²SCAN+rVV10 single points on the same structures for 1099 steps of smaller fragments without spin. Its barriers differed from our DFT code's by a mean 0.004 eV (0.6% of their mean size), and by at most 0.03."], "outcome": "The top is a saddle that was converged on DFT's forces, with a negative curvature along its mode. DFT relaxations from its two sides gave the structures before and after it. Those could stop at 0.05 eV/Å, so either may be a shelf and no true minimum.", "top_above_the_reactants_eV": {"rev-vdW-DF2": 0.67, "r²SCAN+rVV10": 0.65, "optB88-vdW": 0.68, "RPBE": 0.62, "range": "0.06 eV, 9% of their mean size (0.03 eV without RPBE)"}, "top_above_the_free_molecule_eV": {"rev-vdW-DF2": -0.9, "r²SCAN+rVV10": -1.11, "optB88-vdW": -0.81, "RPBE": 0.28, "range": "1.39 eV, 179% of their mean size (0.30 eV without RPBE)", "signs": "differ, but only by RPBE's"}, "reaction_energy_eV": {"rev-vdW-DF2": 0.14, "r²SCAN+rVV10": 0.14, "optB88-vdW": 0.1, "RPBE": 0.08, "range": "0.06 eV, 52% of their mean size (0.04 eV without RPBE)", "signs": "agree"}, "rates": {"about": "By transition-state theory, at kT/h over the highest in free energy of the top and the two sides, with no tunnelling, diffusion or count of equivalent paths. Where two fragments meet, a constant is per site, and is to be multiplied by both coverages. The adsorbate's atoms vibrate harmonically on a rigid slab, with imaginary modes and those under 50 cm⁻¹ raised to that, which understates the entropy of what is loosely bound.", "°C": [200, 300, 400], "forward": {"rev-vdW-DF2_zero_point_change_to_the_top_eV": -0.16, "rev-vdW-DF2_prefactor_over_the_top_at_300_°C_per_s": "2.9e+13", "log10_rate_constant_per_s": {"rev-vdW-DF2": [7.9, 9.0, 9.7], "r²SCAN+rVV10": [8.2, 9.2, 9.9], "optB88-vdW": [7.9, 9.0, 9.7], "RPBE": [8.5, 9.5, 10.1], "range": [0.6, 0.5, 0.4], "range_without_RPBE": [0.3, 0.2, 0.2]}}, "backward": {"rev-vdW-DF2_zero_point_change_to_the_top_eV": -0.01, "rev-vdW-DF2_prefactor_over_the_top_at_300_°C_per_s": "7.3e+12", "log10_rate_constant_per_s": {"rev-vdW-DF2": [7.3, 8.3, 9.0], "r²SCAN+rVV10": [7.5, 8.5, 9.2], "optB88-vdW": [6.8, 7.9, 8.7], "RPBE": [7.3, 8.3, 9.0], "range": [0.7, 0.6, 0.5], "range_without_RPBE": [0.7, 0.6, 0.5]}}, "from_the_gas": {"about": "Of an ideal gas that is trapped at every collision, and then either leaves or takes this step, on 15 sites a nm².", "collisions_per_site_and_s_at_10_Pa": [9900.0, 9000.0, 8300.0], "log10_chance_per_collision": {"rev-vdW-DF2": [0.0, 0.0, 0.0], "r²SCAN+rVV10": [0.0, 0.0, 0.0], "optB88-vdW": [0.0, 0.0, 0.0], "RPBE": [-7.1, -6.6, -6.2], "range": [7.1, 6.6, 6.2], "range_without_RPBE": [0.0, 0.0, 0.0]}}}, "in_rev-vdW-DF2": {"apart": {"CpH*": "C to 1 Co (×3); C to 1 Si", "(Cp)*": "C to 1 Si; C to 1 Co (×2)", "H*": "H to 1 Co and 1 Si"}, "along_the_path": {"before": {"eV_against_the_top_on_the_structures_mesh": -0.16, "parting_C7–H9_Å": 1.21, "bonded": "C to 1 Si; C to 1 Co (×2); H to 1 Co"}, "top": {"eV_against_the_top_on_the_structures_mesh": 0.0, "parting_C7–H9_Å": 1.67, "bonded": "C to 1 Si; C to 1 Co (×2); H to 1 Co"}, "after": {"eV_against_the_top_on_the_structures_mesh": -0.27, "parting_C7–H9_Å": 2.37, "bonded": "C to 1 Si; C to 1 Co (×2); H to 2 Co"}}, "at_the_top": {"bonds_to_the_slab_Å": {"C1–Si(s)": [1.99], "C7–Co(s)": [2.24], "H9–Co(s)": [1.54], "C10–Co(s)": [2.12]}, "own_bonds_Å": {"C1–C3": 1.47, "C3–C5": 1.36, "C5–C7": 1.46, "C1–C10": 1.5, "C7–C10": 1.44}, "bader_charge_e": -0.68, "bader_charges_e": {"C1": -0.5, "C3": -0.03, "C5": -0.03, "C7": -0.07, "C10": -0.14}, "work_function_eV": {"clean": 4.79, "with_it": 4.34}, "d_band_centre_of_the_bonded_atoms_when_clean_eV": -1.05, "largest_move_of_a_slab_atom_Å": 0.23, "wavenumbers_cm-1": "574i 85 101 167 187 302 352 426 585 624 742 766 800 847 882 899 914 966 995 1025 1068 1091 1222 1246 1323 1351 1513 1756 3025 3063 3082 3094 3121", "structure_Å": "C1 0.00 0.00 2.06; H2 -0.97 -0.33 2.44; C3 0.65 1.18 2.66; H4 0.12 2.11 2.88; C5 1.99 0.99 2.77; H6 2.72 1.72 3.10; C7 2.33 -0.36 2.32; H8 3.19 -0.91 2.71; H9 3.25 -0.07 0.96; C10 1.10 -1.01 1.94; H11 0.92 -2.07 2.10; Si(s) -0.14 0.35 0.11; Co(s) 2.17 -0.77 0.12"}}, "notes": ["No barrier was sought between the gas and its adsorbed state."], "run_times": ["a search for a fragment's poses with the learned potential PET-MAD (107 atoms): 924 s on 16 vCPUs (AMD EPYC).", "a search for a step's saddles with the learned potential PET-MAD (107 atoms): 1,655 s on 16 vCPUs (AMD EPYC).", "rev-vdW-DF2 search for a saddle and its ends in our DFT code, with the learned potential PET-MAD choosing the steps, 2 runs (107 atoms): 427 to 1,411 s each on 16 vCPUs (AMD EPYC).", "rev-vdW-DF2 relaxation of a slab in our DFT code (96 atoms): 26 s on 16 vCPUs (AMD EPYC).", "rev-vdW-DF2 single point on a slab in our DFT code, with a search for lower electronic states, 3 runs (96 to 107 atoms): 18 to 786 s each on 16 vCPUs (AMD EPYC).", "r²SCAN+rVV10 single point on a slab in our DFT code, with a search for lower electronic states, 2 runs (96 to 107 atoms): 173 to 234 s each on 16 vCPUs (AMD EPYC).", "optB88-vdW single point on a slab in our DFT code, with a search for lower electronic states, 2 runs (96 to 107 atoms): 42 to 78 s each on 16 vCPUs (AMD EPYC).", "RPBE single point on a slab in our DFT code, with a search for lower electronic states, 2 runs (96 to 107 atoms): 36 to 69 s each on 16 vCPUs (AMD EPYC).", "searches for saddles and their ends with a learned potential, and not DFT (107 atoms): 19 s on one shared H100.", "rev-vdW-DF2 force constants of an adsorbate by finite differences in our DFT code, 2 runs (107 atoms): 736 to 939 s each on 16 vCPUs (AMD EPYC)."]}